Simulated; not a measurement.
{"formula": "Tl2TmNpSe4", "space_group": "P2/m", "property": "relaxed structure and formation energy", "method": {"name": "r²SCAN+rVV10", "program": "Our DFT code, and our DFT code for spin–orbit coupling", "known_error": "On compounds of Pa to Cm in our tests, with or without rVV10, it missed over 50 measured formation enthalpies by 0.07 to 0.08 eV per atom and 147 volumes by 2.2% on average."}, "notes": ["A learned potential took the relaxation's first steps, and DFT finished it. No distortion of lower symmetry was looked for, except any that an order of spins or orbitals brings, so the crystal may be unstable against one.", "The values with spin–orbit coupling rest on a further run, with no atom moved and the spins started along c. All the others leave it out. With Pa to Cm we haven't tested the coupling's effect on the formation energy against measurement, and it can differ much between functionals and between programs.", "The hull is built from a list of measured and predicted phases of these elements, in the same method. Most of those were relaxed by a learned potential and then loosely by DFT, which in a few left the potential's cell as it was.", "A label such as Tl1 counts that element's sites, in the structure's order.", "Our list of phases has no other structure of this formula, so none was compared.", "Tm is calculated as trivalent, with its 4f electrons held in the core, so their moment and levels are left out. Its PAW file is pslibrary's, regenerated with an added f projector that was set by agreement with VASP.", "A partly filled 5f shell has several states in r²SCAN, and a calculation can end in one that is up to 0.1 eV per atom above the lowest, with another gap and another ranking of the magnetic orders.", "The moments on neptunium are the spins alone, without the orbital moment, which opposes the spin and is usually as large or larger. The real moments on neptunium, and their order, may be quite different, or they may vanish.", "Neptunium has no stable isotope, so this crystal is radioactive.", "With spin–orbit coupling a gap in r²SCAN+rVV10 is usually too narrow, so it needn't be nearer the real one than the gap without.", "r²SCAN+rVV10 can choose the wrong magnetic order, or give one to a crystal that really has none."], "values": {"formation_energy_eV_per_atom": -1.473, "energy_above_hull_meV_per_atom": 7, "band_gap_eV": 1.02, "gap_is_direct": true, "least_direct_gap_eV": 1.02, "density_g_per_cm3": 8.13, "volume_Å3_per_atom": 28.87, "magnetic_order_without_4f_moments": "antiferromagnetic", "kind_of_order_is_decided_in_this_method": true, "net_moment_without_4f_moments_μB_per_formula_unit": 0.0, "formation_energy_with_spin_orbit_eV_per_atom": -1.412, "band_gap_with_spin_orbit_eV": 0.83, "dimensions_of_bonding": 3, "is_polar": false, "nearest_neighbours_Å": {"Tm–Se": 2.83, "Np–Se": 2.92, "Tl–Se": 3.26}, "neighbours": {"Tl1": "6 Se at 3.26 Å [TlSe₆ octahedron, angles 77 to 103°]", "Tl2": "6 Se (4 at 3.33 and 2 at 3.34 Å) [TlSe₆ octahedron, angles 77 to 103°]", "Tm": "6 Se (2 at 2.83 and 4 at 2.84 Å) [TmSe₆ octahedron, angles 86 to 94°]", "Np": "6 Se (4 at 2.92 and 2 at 2.93 Å) [NpSe₆ octahedron, angles 85 to 95°]", "Se1": "2 Tm at 2.84 Å, 1 Np at 2.93 Å and 3 Tl (1 at 3.26 and 2 at 3.33 Å)", "Se2": "1 Tm at 2.83 Å, 2 Np at 2.92 Å and 3 Tl (2 at 3.26 and 1 at 3.34 Å)"}, "lowest_mixture_of_other_formulas": [{"formula": "TlNpSe2", "space_group": "R-3m", "share_of_atoms": 0.5, "formation_energy_eV_per_atom": -1.367, "structure_is_from": "OQMD"}, {"formula": "TlTmSe2", "space_group": "R-3m", "share_of_atoms": 0.5, "formation_energy_eV_per_atom": -1.592, "structure_is_from": "the Materials Project"}], "energy_above_that_mixture_meV_per_atom": 7}, "structure": {"cell": {"a": 7.238, "b": 4.165, "c": 8.027, "beta": 107.38}, "sites": [["Tl", "1a", 0, 0, 0], ["Tl", "1e", 0.5, 0.5, 0], ["Tm", "1f", 0, 0.5, 0.5], ["Np", "1g", 0.5, 0, 0.5], ["Se", "2m", 0.2254, 0, 0.7041], ["Se", "2n", 0.2539, 0.5, 0.2918]], "relaxed_in": "r²SCAN+rVV10", "before_relaxation": {"source": "a calculated one from the Alexandria database", "space_group": "P2/m", "cell": {"a": 7.265, "b": 4.18, "c": 8.129, "beta": 107.27}, "sites": [["Tl", "1a", 0, 0, 0], ["Tl", "1e", 0.5, 0.5, 0], ["Tm", "1f", 0, 0.5, 0.5], ["Np", "1g", 0.5, 0, 0.5], ["Se", "2m", 0.2277, 0, 0.7024], ["Se", "2n", 0.2604, 0.5, 0.2966]]}}, "notes_on_the_results": {"notes": ["Through its 6 Se, Tl1 shares edges with 6 Tl, 4 Tm and 2 Np, and corners with 6 Np. Through its 6 Se, Tl2 shares edges with 6 Tl, 2 Tm and 4 Np, and corners with 6 Tm. Through its 6 Se, Tm shares edges with 6 Tl, 2 Tm and 4 Np, and corners with 6 Tl. Through its 6 Se, Np shares edges with 6 Tl, 4 Tm and 2 Np, and corners with 6 Tl.", "The formation energy is relative to hcp Tl, hcp Tm (with weak ferromagnetic 5d moments in r²SCAN+rVV10; another order or stacking of that metal may lie slightly lower), α-Np and trigonal Se.", "Formation energies here have false steps from one lanthanide to the next. The energy above the hull mostly cancels these steps. These calculations overstate the lanthanides' contraction. In our r²SCAN tests against measured cells, insulators' volumes were typically 2% too large with Pr or Nd and 1 to 2% too small with Dy to Tm, against 0.5% too large with Y, La or Lu. Tm's empty 4f level may really lie below the conduction band, and narrow the gap.", "Its gap is called direct or indirect in the zone of the magnetic cell, which is twice as large as the crystal's primitive cell and folds its bands. r²SCAN puts the filled 5f levels of neptunium too high and the empty ones too low, so the real gap may be much wider than r²SCAN's.", "Spin–orbit coupling changes the gap by at most a third, and on average narrows the direct gaps by under a third of the least one, so the bands are taken not to be inverted by it.", "The earlier builds can't add it with PAW files that hold 4f electrons in the core. The runs started from the ground state's moments, but not from its filling of the f orbitals, and may have ended in another. The two runs' gaps are 0.83 eV with the coupling and 1.06 eV without it. The gap with the coupling is given as it stands, so its difference from the ground state's own gap includes the change of PAW data. The run with the coupling was started afresh, and also from the state without it. They ended up to 2.3 meV per atom apart, and the lowest is given, though there may be lower states. The spins' common axis was held where it started, and another may be lower in energy."]}, "run_times": {"relaxation_and_ground_state": ["The learned potential PET-OMat, first guess at the structure, which DFT may not use (8 atoms): 9 s on 4 vCPUs (AMD EPYC).", "Our DFT code, r²SCAN+rVV10 single point, 7 runs (8 atoms, spin-polarised): from 15 s (50 k-points, light settings) to 46 s (36 k-points) on 4 vCPUs (AMD EPYC), summing to 2.4 min.", "Our DFT code, r²SCAN+rVV10 single point, 9 runs (spin-polarised): from 15 s (16 atoms, 3×3×3 k-mesh, light settings) to 49 s (32 atoms, 15 k-points, light settings) on 16 vCPUs (Intel Xeon), summing to 3.9 min.", "Our DFT code, r²SCAN+rVV10 relaxation, 4 runs (spin-polarised): from 1.7 min (8 atoms, 168 k-points, 4 steps) to 3.4 min (8 atoms, 80 k-points, 9 steps) on 16 vCPUs (Intel Xeon), summing to 9.9 min.", "Our DFT code, r²SCAN+rVV10 single point with band energies, 3 runs (16 atoms, 84 k-points, spin-polarised): from 2.2 min (bands at 32 k-points) to 5.7 min (bands at 15 k-points) on 16 vCPUs (Intel Xeon), summing to 10 min.", "Our DFT code, r²SCAN+rVV10 single point with band energies (16 atoms, 18 k-points, bands at 11 k-points, spin-polarised): 55 s on 16 vCPUs (Intel Xeon).", "Our DFT code, r²SCAN+rVV10+SOC single point with band energies, 2 runs (16 atoms, 18 k-points, bands at 11 k-points, with a search for the band edges over many further k-points): 6.8 min and 10 min (after an SCF without the coupling) on 16 vCPUs (Intel Xeon).", "Together these used 11 vCPU-hours."]}}